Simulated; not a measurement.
{"formula": "SrPdP6", "space_group": "C2/m", "property": "refractive index and optical absorption", "method": {"name": "r²SCAN by independent particles, moved to HSE06's gap, without excitons, local fields, phonons or spin–orbit coupling", "program": "dft", "known_error": "In our tests on 54 crystals with direct gaps over 1.2 eV, it missed the refractive index measured below the gap by 3% on average, while Abbe numbers were about a quarter too high, and absorption near the edge was often only half the measured."}, "notes": ["The onsets share the error of HSE06's gap. In our tests on nine compounds of Pd, Pt or Ir without moments, none an oxide, fluoride or chloride, HSE06 missed the measured gap by 0.3 eV on average, either way.", "Coordinates of k are in the reciprocal axes of the conventional cell."], "caution": "The crystal's structure or ground state is in some doubt; see the notes after the results.", "structure": {"cell": {"a": 8.29, "b": 8.057, "c": 6.165, "beta": 122.62}, "sites": [["Sr", "2a", 0, 0, 0], ["Pd", "2c", 0, 0, 0.5], ["P", "4i", 0.479, 0, 0.8045], ["P", "8j", 0.2444, 0.3031, 0.3285]], "relaxed_in": "r²SCAN", "starting_structure": "a calculated one from the Alexandria database"}, "values": {"refractive_index_at_long_wavelengths": 3.6, "electronic_permittivity": 13.0, "refractive_index_at_589_nm": 3.2, "refractive_index_at_589_nm_by_polarisation": {"at 19° from a": 2.66, "at 13° from c": 3.31, "along b": 3.61}, "birefringence_at_long_wavelengths": 1.013, "birefringence_at_589_nm": 0.952, "abbe_number": null, "onset_of_direct_absorption_at_1_per_μm_eV": 0.79, "onset_above_band_gap_eV": 0.26, "onset_of_direct_absorption_at_10_per_μm_eV": 1.12, "direct_absorption_at_589_nm_per_μm": 17, "efficiency_of_an_ideal_solar_cell_0.5_μm_thick_by_direct_absorption_percent": 13.2}, "ground_state": {"method": "r²SCAN", "program": "dft", "energy_above_hull_meV_per_atom": 120, "magnetic_order": "none"}, "notes_on_the_results": {"notes": ["Every transition is moved up by 0.29 eV, which makes the least direct gap 0.79 eV, as in HSE06. The band gap in HSE06 is 0.53 eV, and without phonons nothing is absorbed between the two.", "The transition across r²SCAN's least direct gap, at a point near k = (0, 0.67, 0.5), is allowed: its Kane energy 2|p|²/m is 1.96 eV, as a mean over polarisations.", "Some polarisation reaches 1 per μm at 0.79 eV, and at 1.13 eV all of them do, a spread of 0.34 eV. The first polarisation lies at 19° from a and the last at 19° from c, 85° apart.", "Up to 8 eV, the mean ε₂, smoothed by 0.1 eV, has peaks of 6.9 at 1.2 eV, 6.9 at 1.9 eV, 12 at 3.8 eV and 11 at 5.2 eV.", "Light of 589 nm lies above the direct gap, so the index there is the real part of a complex one, which we haven't tested and which can change fast with the wavelength. The mean index doesn't rise from 656 nm to 486, where it is 3.42 and 3.40, so it has no Abbe number.", "Sunlight (AM1.5G) offers 65.8 mA/cm² above the band gap of 0.53 eV, of which a film 500 nm thick on a mirror, with no reflection at its front, absorbs 54.4 by direct transitions. With only the radiative loss of a perfect absorber with that gap, a film's efficiency would be 13.2%.", "The remaining notes are on the crystal's structure and ground state.", "In r²SCAN, a gap as narrow as this crystal's is often half the real one, or less."]}, "run_times": {"this_property": ["HSE06 single point with band energies, 3 runs (8 atoms, 80 k-points): from 13 s (bands at 7 k-points) to 21 s (bands at 8 k-points) on 16 vCPUs (AMD EPYC), summing to 49 s.", "r²SCAN single point with independent-particle optics (8 atoms, 180 k-points, 73 bands, k·p interpolation between the k-points): 46 s on 4 vCPUs (AMD EPYC).", "r²SCAN single point with independent-particle optics (8 atoms, 180 k-points, 1 k-point for the optics, 23 empty bands): 17 s on 4 vCPUs (AMD EPYC).", "Together these used 17 vCPU-minutes."]}}